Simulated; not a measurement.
{"title": "A matched pair for the selective deposition of Ru: Ru(EtCp)₂, with BuSH as the inhibitor, on Cu(111) and on SiOCH", "precursor": "Ru(EtCp)₂ [bis(ethylcyclopentadienyl)ruthenium]", "inhibitor": "BuSH [butanethiol]", "co-reactant": "H₂ [hydrogen]", "series": ["Selective deposition: Ru(EtCp)₂ [bis(ethylcyclopentadienyl)ruthenium], after BuSH [butanethiol], on two surfaces. The first is each member in turn, and the second is methylated amorphous SiO₂ (a model of SiOCH), with 2.8 Si–CH₃ and 1.4 OH per nm²", "Selective deposition: each precursor, after BuSH [butanethiol], on two surfaces. The first is bare Cu(111), and the second is methylated amorphous SiO₂ (a model of SiOCH), with 2.8 Si–CH₃ and 1.4 OH per nm²", "Selective deposition: Ru(EtCp)₂ [bis(ethylcyclopentadienyl)ruthenium], after each inhibitor, on two surfaces. The first is bare Cu(111), and the second is methylated amorphous SiO₂ (a model of SiOCH), with 2.8 Si–CH₃ and 1.4 OH per nm²"], "method": "Plane-wave PAW DFT, on periodic slabs. Learned potentials quenched any glass and proposed the poses and paths, and r²SCAN+rVV10 refined the lowest, so it gives the structures, bond lengths and charges. The other functionals' energies are single points on those structures, with hybrids only where the slab has a gap. A lower pose or path may exist, and only a few sorts of first reaction were searched. On a layer those were up to three sorts at what is left of the surface, and one attack on the inhibitor.", "known_errors": "Such calculations failed our test of whether they predict a measured selectivity. A kinetic rule, which we fixed beforehand, turned their energies into a call of growth on one surface, on the other, or with no selectivity. It was right for 22 of 50 published cases (44%), where always saying “no selectivity” is right for 25. Of the 25 selective cases it got 6 and had 3 backwards, and it called 9 of the other 25 selective. Where all the functionals agreed it was right for 19 of 38. On 24 further cases it got 11, as does that same guess. This tests the slabs, the energies and that rule together, and says nothing of any one energy's accuracy. The simpler comparisons of rates that are given here weren't tested themselves, and neither they nor the methods' agreement should be read as a forecast of whether or where a film grows. Each surface is one small, ideal patch, which is taken to stay as it is. A rate is that of the most reactive site that was found, however scarce, so a face with few such sites can seem as reactive as one with many. Steps, grain boundaries, dirt, later reactions, the precursor's decomposition in the gas and the growth of nuclei are left out, so a ratio of first steps' rates isn't a film's selectivity. This method's transition states missed our check against measurements: r²SCAN+rVV10 put 18 of 19, mostly of small molecules on silicon and metals, lower against the gas than experiments do, and was off by 0.38 eV on average (76% of their mean size, or 3.7 decades in a rate at 250 °C), and rev-vdW-DF2 by 0.30 eV (59%). A second check judged r²SCAN+rVV10's mean errors by pass marks that we fixed beforehand. Its measurements are mostly of small molecules, and its desorptions mostly of weakly bound ones, near 200 K. The 55 free-energy barriers to desorption from metals were 22% off, mostly too high, which passes, but is no better than guessing one value for all (rev-vdW-DF2 was 30% off, mostly too low, and misses). Without Au and Ag r²SCAN+rVV10's error is 32%, which would miss. The 31 on bare oxides and graphite were 18% off, which passes (rev-vdW-DF2 was 29% off, and misses). The 20 prefactors of desorption were 1.5 decades off, mostly too high, which only just passes, but is no better than guessing one value for all. The 16 free-energy barriers to a first reaction on metals were 26% off, mostly too low, which misses (rev-vdW-DF2 was 26% off, mostly too low, and misses). The 14 free-energy barriers to a layer's decomposition on metals were 51% off, mostly too high, which misses, and is no better than guessing one value for all (rev-vdW-DF2 was 50% off, and misses). The worst was four times too high, in a perfect layer that left its fragments no free site, and 3 more layers gave no value. The 10 chances that a precursor reacts at a collision were 4.2 decades off, too high in 8, which misses, and is no better than guessing one value for all (rev-vdW-DF2 was 4.0 decades off, too high in 8, and misses). About half of those references are our estimates from the dose that saturates a face, whereas the calculation is for its best site. The 12 chances that H₂ or CH₄ reacts at a collision with a metal were 1.6 decades off, too high in 12, which passes (rev-vdW-DF2 was 1.0 decades off, too high in 10, and passes). The 43 full layers' densities were 27% off, which misses. On metals the outcome was right for 42 of 43 molecules that react on heating, and 18 of 27 that leave whole, which misses. Another 5 of its slowest cases hadn't ended. No rate was checked for a precursor of Mo, Ru or Hf, on a native oxide, or for any precursor on a layer. The SiOCH slab may not be in its lowest form. ", "definitions": "Energies are electronic ones, in eV, with no zero-point term. A binding energy, a top and a reaction energy count from the surface and the molecule apart, and are negative where they lie lower. A reaction's top is its highest saddle, or what stands in for one, and its products may lie higher still. Its barrier is that top above the whole molecule's bound state, as it's given. No barrier was searched between that state and the gas or a path's start, so the desorption barrier is taken as the binding's size. A reaction's values are those of the site where its path was followed, and its product may lie lower at another. A table of the fastest reaction's rates takes each method's own fastest at each temperature. But on a layer each reaction's way in from the gas was followed too, and gives the top where it's the harder step. A layer's loss counts from the intact layer, with any co-reactant apart. It's that of one of the better-held molecules, so a weaker one may go sooner, and the last ones later. A method that has no value for it is given r²SCAN+rVV10's in the fates. Those and the uptakes are a freshly dosed layer's, before any co-reactant. A star marks what is bound to the surface, and ·H a molecule or ligand that has taken up a hydrogen.", "rates": {"about": "Rates are by transition-state theory, from each named method's energies on r²SCAN+rVV10's structures, with a value for each temperature. The spread is the range of the methods' logarithms. rev-vdW-DF2 and optB88-vdW are close kin, so their agreement shows little. Gases are ideal, with their translation, rigid rotation, symmetry number and spin. Calculated vibrations are r²SCAN+rVV10's harmonic ones, of the whole molecule and of the surface's light atoms that it engages. A small imaginary one counts as real, and any under 50 cm⁻¹ is raised to that. Estimated vibrations come from a rule of ours, which turns a gas's rigid motions into soft vibrations and is fitted to calculated ones, so their prefactors are only typical ones. On 919 calculated states, most of them outside that fit, it misses the free energy's thermal part by 12% on average (about 13-fold in a rate at 280 °C), and by far more with bulky ligands, so it's shifted to match a like calculated state where there is one. For a bulky precursor that is bonded or reacting on an insulator's layer, that shift instead comes from fits of ours to how tightly its structure is held, made on about 4,000 calculated states. With each face left out in turn, they miss those states' thermal part by 5% on average (about threefold in a rate at 250 °C). They're less sure in the most crowded states, and at a top that is no saddle. On a conductor's layer the same fits are used, and are less sure, since they were made on insulators. They're corrected there by half of their mean miss on the clean face, for that precursor or else for others. Every site is taken to cover 0.2 nm², to match the calculated one, to ignore its neighbours and to trap each molecule that strikes it while it's empty. Desorption follows from that by detailed balance. “At once” marks a constant over kT/h, about 10¹³ s⁻¹, where this theory fails and no spread is given. A reaction's rate is how fast an unreacted site is converted for good, if that were its only reaction. A product can fall back until its by-product leaves, or until a further step uses it up, which is assumed to take a second. Only the time that a site spends unreacted is counted, so a rate can exceed that step's. A layer's group that leaves as a molecule counts as lost only once it's in the gas. An H atom that splits off an arriving molecule on a metal is assumed not to return. The rate includes the wait for a molecule, so it can't exceed the collisions, and methods that all reach that limit may still differ on the barrier. Tunnelling, other conformers and a weakly bound molecule's free gliding are left out, so the spread isn't the whole error. These are single steps on an ideal face, and not rates of growth.", "celsius": [150, 250, 350], "pressures_Pa": {"precursor": 10, "inhibitor": 100, "co-reactant": 100}}, "surfaces": {"Cu(111)": {"is": "bare Cu(111)", "work_function_eV": {"r²SCAN+rVV10": 4.93}}, "SiOCH": {"is": "methylated amorphous SiO₂ (a model of SiOCH), with 2.8 Si–CH₃ and 1.4 OH per nm²", "note": "This is one patch of 1.5 nm² of one glass, whose sites differ from each other and from other patches'. It has strained small rings, and hollows about 5 Å deep. Its methyls are all on top, where a real low-k film also has them inside, and often pores.", "slab's_band_edges_from_the_vacuum_eV": {"r²SCAN+rVV10": {"highest_filled": -7.73, "lowest_empty": -1.43}, "HSE06-D3(BJ)": {"highest_filled": -8.57, "lowest_empty": -1.24}}}}, "precursor_on_the_clean_surfaces": {"Cu(111)": {"cell": "0.88 nm², 64 atoms before the gas, 4×4 k-points and 510 eV", "whole_molecule": {"held_by": "no bond or hydrogen bond, going by distances", "shortest_distances_Å": {"its H to the face's Cu": 2.29}, "bader_charge_of_the_bound_molecule_e": -0.06, "binding_energy_eV": {"r²SCAN+rVV10": -1.11, "rev-vdW-DF2": -0.88, "optB88-vdW": -1.16, "spread": "0.28 eV (25%)"}, "vibrations": "calculated", "desorption": {"log10_prefactor_per_second_at_250_C": 16.8, "log10_rate_constant_per_second": {"r²SCAN+rVV10": [4.1, 6.6, 8.2], "rev-vdW-DF2": [6.8, 8.8, 10.0], "optB88-vdW": [3.6, 6.1, 7.8], "spread": [3.2, 2.7, 2.2]}}}, "fastest_reaction_by_r²SCAN+rVV10_at_250_C": {"equation": "Ru(EtCp)₂ → C₁₄H₁₇Ru* + H*, by C–H scission", "doubts": ["Some of these results are doubtful; see the notes after them."], "sort": "scission of one of its C–H bonds", "lengths_at_its_top_Å": {"C–H, parting": 1.61}, "bader_charge_of_the_gas's_atoms_at_its_end_e": -0.65, "reaction_energy_eV": {"r²SCAN+rVV10": -1.02, "rev-vdW-DF2": -0.47, "optB88-vdW": -0.62, "spread": "0.55 eV (54%)"}, "vibrations": "calculated and estimated", "log10_prefactor_per_second_at_250_C": 12.4, "notes_on_the_results": {"doubts": ["By r²SCAN+rVV10 at 250 °C its H could return within a second, so its rate holds only if that H is carried off.", "On its path the molecule comes near its periodic image, so the values include that contact."]}}, "other_reactions": [{"equation": "Ru(EtCp)₂ → Ru(EtCp)* + EtCp*", "doubts": ["Its top is the highest structure on the lowest way through all that DFT's search calculated, and may be no true saddle.", "Some of these results are doubtful; see the notes after them."], "r²SCAN+rVV10": {"reaction_energy_eV": -0.8}, "notes_on_the_results": {"doubts": ["At 250 °C its product mostly falls back.", "On its path the molecule comes near its periodic image, so the values include that contact."]}}]}, "SiOCH": {"cell": "1.45 nm², 109 atoms before the gas, 1×1 k-points and 540 eV", "whole_molecule": {"held_by": "no bond or hydrogen bond, going by distances", "shortest_distances_Å": {"its C to the face's H": 2.1}, "bader_charge_of_the_bound_molecule_e": 0.03, "binding_energy_eV": {"r²SCAN+rVV10": -0.84, "rev-vdW-DF2": -0.77, "optB88-vdW": -1.1, "HSE06-D3(BJ)": -0.97, "ωB97M-V": -0.9, "spread": "0.33 eV (39%)"}, "vibrations": "calculated", "desorption": {"log10_prefactor_per_second_at_250_C": 17.3, "log10_rate_constant_per_second": {"r²SCAN+rVV10": [8.6, 10.3, 11.4], "rev-vdW-DF2": [9.3, 10.9, 11.9], "optB88-vdW": [5.5, 7.8, 9.3], "HSE06-D3(BJ)": [7.0, 9.0, 10.3], "ωB97M-V": [7.8, 9.6, 10.8], "spread": [3.8, 3.1, 2.6]}}}, "fastest_reaction_by_r²SCAN+rVV10_at_250_C": {"equation": "O–H* + Ru(EtCp)₂ → O–Ru(EtCp)* + EtCpH", "doubts": ["Some of these results are doubtful; see the notes after them."], "sort": "exchange of its EtCp with the face's O–H", "lengths_at_its_top_Å": {"O–H, parting": 1.24, "H–C, forming": 1.35, "Ru–O, forming": 2.17}, "reaction_energy_with_the_by_product_in_the_gas_eV": {"r²SCAN+rVV10": 1.98, "rev-vdW-DF2": 1.89, "optB88-vdW": 1.57, "HSE06-D3(BJ)": 1.96, "ωB97M-V": 2.02, "spread": "0.45 eV (23%)"}, "desorption_barrier_of_the_by_product_eV": {"r²SCAN+rVV10": 1.73, "rev-vdW-DF2": 1.62, "optB88-vdW": 1.71, "HSE06-D3(BJ)": 1.57, "ωB97M-V": 1.57, "spread": "0.16 eV (9%)"}, "vibrations": "calculated", "log10_prefactor_per_second_at_250_C": 12.2, "notes_on_the_results": {"doubts": ["A stretch of its way has no located saddle, and a higher one may lie there."]}}}}, "inhibitor_on_the_clean_surfaces": {"Cu(111)": {"cell": "0.88 nm², 64 atoms before the gas, 4×4 k-points and 510 eV", "whole_molecule": {"held_by": "1 bond between its S and the face's Cu", "shortest_distances_Å": {"its S to the face's Cu": 2.34}, "bader_charge_of_the_bound_molecule_e": 0.05, "binding_energy_eV": {"r²SCAN+rVV10": -1.14, "rev-vdW-DF2": -0.9, "optB88-vdW": -1.0, "spread": "0.24 eV (21%)"}, "vibrations": "calculated", "desorption": {"log10_prefactor_per_second_at_250_C": 17.3, "log10_rate_constant_per_second": {"r²SCAN+rVV10": [4.6, 7.0, 8.7], "rev-vdW-DF2": [7.4, 9.3, 10.6], "optB88-vdW": [6.3, 8.4, 9.9], "spread": [2.8, 2.3, 1.9]}}}, "fastest_reaction_by_r²SCAN+rVV10_at_250_C": {"equation": "BuSH → SBu* + H*, by S–H scission", "doubts": ["Some of these results are doubtful; see the notes after them."], "sort": "scission of its S–H bond", "lengths_at_its_top_Å": {"S–H, parting": 1.67}, "bader_charge_of_the_gas's_atoms_at_its_end_e": -0.68, "reaction_energy_eV": {"r²SCAN+rVV10": -1.89, "rev-vdW-DF2": -1.42, "optB88-vdW": -1.44, "spread": "0.47 eV (25%)"}, "vibrations": "calculated", "log10_prefactor_per_second_at_250_C": 13.1, "notes_on_the_results": {"doubts": ["Its reaction energy is that of a lower form of the product, to which no way was calculated."]}}, "other_reactions": [{"equation": "BuSH → SH* + C₄H₉*", "doubts": ["Some of these results are doubtful; see the notes after them."], "r²SCAN+rVV10": {"reaction_energy_eV": -1.34}, "notes_on_the_results": {"doubts": ["At 250 °C its product mostly falls back.", "Its reaction energy is that of a lower form of the product, to which no way was calculated."]}}]}, "SiOCH": {"cell": "1.45 nm², 109 atoms before the gas, 1×1 k-points and 540 eV", "whole_molecule": {"held_by": "1 hydrogen bond between its S and the face's H and 1 hydrogen bond between its H and the face's O", "shortest_distances_Å": {"its S to the face's H": 2.22, "its H to the face's O": 2.27}, "bader_charge_of_the_bound_molecule_e": 0.06, "binding_energy_eV": {"r²SCAN+rVV10": -0.76, "rev-vdW-DF2": -0.75, "optB88-vdW": -0.96, "HSE06-D3(BJ)": -0.87, "ωB97M-V": -0.77, "spread": "0.21 eV (28%)"}, "vibrations": "calculated", "desorption": {"log10_prefactor_per_second_at_250_C": 16.9, "log10_rate_constant_per_second": {"r²SCAN+rVV10": [9.3, 10.8, 11.7], "rev-vdW-DF2": [9.4, 10.8, 11.8], "optB88-vdW": [6.8, 8.8, 10.1], "HSE06-D3(BJ)": [7.9, 9.6, 10.8], "ωB97M-V": [9.1, 10.6, 11.6], "spread": [2.6, 2.0, 1.7]}}}, "fastest_reaction_by_r²SCAN+rVV10_at_250_C": {"equation": "OH* + BuSH → SBu* + H₂O", "sort": "condensation of its S–H with the face's O–H group", "lengths_at_its_top_Å": {"S–H, parting": 1.76, "Si–O, parting": 1.8, "H–O, forming": 1.11, "Si–S, forming": 2.4}, "reaction_energy_with_the_by_product_in_the_gas_eV": {"r²SCAN+rVV10": 0.29, "rev-vdW-DF2": 0.25, "optB88-vdW": 0.14, "HSE06-D3(BJ)": 0.13, "ωB97M-V": 0.24, "spread": "0.16 eV (55%)"}, "desorption_barrier_of_the_by_product_eV": {"r²SCAN+rVV10": 0.32, "rev-vdW-DF2": 0.26, "optB88-vdW": 0.31, "HSE06-D3(BJ)": 0.26, "ωB97M-V": 0.28, "spread": "0.06 eV (19%)"}, "vibrations": "calculated and estimated", "log10_prefactor_per_second_at_250_C": 11.5}, "other_reactions": [{"equation": "BuSH → SBu* + H*, by S–H scission, opening one of the face's Si–O bonds", "r²SCAN+rVV10": {"reaction_energy_eV": -0.4}, "notes_on_the_results": {"doubts": ["At 250 °C its product mostly falls back."]}}]}}, "inhibitor_layers": {"Cu(111)": {"form": "a layer of C₄H₉S from BuSH, held by S–Cu bonds (BuSH → C₄H₉S* + ½ H₂)", "molecules_in_the_cell": 9, "molecules_per_nm2": 6.1, "height_Å": 7.9, "bonds_to_the_face": {"S–Cu": {"for_each_molecule": 3.0, "mean_Å": 2.31}}, "share_of_the_face_hidden_from_above": 0.97, "widest_opening_from_above_Å": 0.4, "widest_opening_with_one_missing_Å": 2.2, "energy_of_adding_the_first_eV": {"r²SCAN+rVV10": -1.59, "rev-vdW-DF2": -1.2, "optB88-vdW": -1.23, "spread": "0.39 eV (25%)"}, "loss_by_heat": {"equation": "C₄H₉S* → C₄H₉* + S*", "doubts": ["Some of these results are doubtful; see the notes after them."], "reaction_energy_eV": {"r²SCAN+rVV10": 1.39, "rev-vdW-DF2": 1.29, "optB88-vdW": 1.25, "spread": "0.14 eV (10%)"}, "vibrations": "calculated and estimated", "log10_rate_of_crossing_its_top_per_molecule_per_second": {"r²SCAN+rVV10": [-5.1, -1.6, 0.7], "rev-vdW-DF2": [-3.7, -0.5, 1.7], "optB88-vdW": [-3.4, -0.3, 1.9], "spread": [1.7, 1.3, 1.2]}, "notes_on_the_results": {"doubts": ["By r²SCAN+rVV10 at 250 °C its product mostly falls back, so its rate of crossing is an upper limit on its decomposing by this path.", "In C₄H₉S* → C₄H₉* + S* nothing was followed to the gas. Its products lie where the path ended, which may be far above their lowest places. So the molecule may decompose nearly as fast as it crosses that top."]}}, "loss_by_H₂": {"equation": "C₄H₉S* + H₂ → BuSH + H*", "reaction_energy_with_the_by_product_in_the_gas_eV": {"r²SCAN+rVV10": 1.69, "rev-vdW-DF2": 1.47, "optB88-vdW": 1.7, "spread": "0.23 eV (14%)"}, "the_same_with_the_product_settled_to_a_lower_form_which_the_rates_do_not_use_eV": {"r²SCAN+rVV10": 1.4, "rev-vdW-DF2": 1.22, "optB88-vdW": 1.45, "spread": "0.23 eV (16%)"}, "vibrations": "calculated", "notes_on_the_results": {"doubts": ["This is of H₂'s binding. No bound state of the whole molecule was found."]}}}, "SiOCH": {"no_layer": "No layer was built, since by r²SCAN+rVV10 the whole molecule leaves within a second even at 100 °C, and no reaction that was found would leave a lasting product within an hour at 1 kPa and up to 400 °C."}}, "precursor_on_a_full_layer": {"Cu(111)": {"note": "These take the layer as given, though r²SCAN+rVV10 doesn't show it to stay at 350 °C.", "cell": "1.48 nm², with 234 atoms in the slab and its layer, 2×2 k-points and a cutoff of 510 eV", "whole_molecule": {"held_by": "no bond or hydrogen bond, going by distances", "shortest_distances_Å": {"its H to an inhibitor's H": 2.17}, "height_of_its_Ru_above_the_undisturbed_layer's_highest_heavy_atom_Å": 4.0, "bader_charge_of_the_bound_molecule_e": 0.0, "binding_energy_eV": {"r²SCAN+rVV10": -0.45, "rev-vdW-DF2": -0.42, "optB88-vdW": -0.65, "spread": "0.23 eV (51%)"}, "vibrations": "estimated", "desorption": {"log10_rate_constant_per_second": {"r²SCAN+rVV10": ["at once", "at once", "at once"], "rev-vdW-DF2": ["at once", "at once", "at once"], "optB88-vdW": [11.8, "at once", "at once"]}}}}}, "precursor_on_a_layer_with_one_molecule_missing": {"Cu(111)": {"note": "These take the layer as given, though r²SCAN+rVV10 doesn't show it to stay at 350 °C.", "cell": "1.48 nm², with 220 atoms in the slab and its layer, 2×2 k-points and a cutoff of 510 eV", "not_searched": ["The products of scission of its Ru–EtCp bond didn't keep their bonds as DFT relaxed them."], "whole_molecule": {"held_by": "no bond or hydrogen bond, going by distances", "shortest_distances_Å": {"its H to an inhibitor's H": 2.15}, "height_of_its_Ru_above_the_undisturbed_layer's_highest_heavy_atom_Å": 2.6, "bader_charge_of_the_bound_molecule_e": 0.0, "binding_energy_eV": {"r²SCAN+rVV10": -0.77, "rev-vdW-DF2": -0.68, "optB88-vdW": -1.03, "spread": "0.35 eV (45%)"}, "vibrations": "estimated", "desorption": {"log10_prefactor_per_second_at_250_C": 18.2, "log10_rate_constant_per_second": {"r²SCAN+rVV10": [10.4, 11.9, 12.9], "rev-vdW-DF2": [11.4, 12.7, "at once"], "optB88-vdW": [7.3, 9.4, 10.8], "spread": [4.1, 3.3, null]}}}, "fastest_reaction_by_r²SCAN+rVV10_at_250_C": {"equation": "Ru(EtCp)₂ → C₁₄H₁₇Ru* + H*, by C–H scission", "doubts": ["Some of these results are doubtful; see the notes after them."], "sort": "scission of one of its C–H bonds", "lengths_at_its_top_Å": {"C–H, parting": 1.85}, "reaction_energy_eV": {"r²SCAN+rVV10": 1.0, "rev-vdW-DF2": 1.38, "optB88-vdW": 1.04, "spread": "0.38 eV (38%)"}, "vibrations": "estimated", "log10_prefactor_per_second_at_250_C": 12.1, "notes_on_the_results": {"doubts": ["By r²SCAN+rVV10 at 250 °C its H could return within a second, so its rate holds only if that H is carried off.", "Its saddle wasn't followed down to the reactants and the products."]}}, "other_reactions": [{"equation": "[C₄H₉S]* + Ru(EtCp)₂ → EtCp* + [C₄H₉S]Ru(EtCp), where the inhibitor's group is in square brackets", "doubts": ["Its way in between the inhibitors wasn't followed all the way from the gas, and may have a higher point.", "Some of these results are doubtful; see the notes after them."], "r²SCAN+rVV10": {"reaction_energy_with_the_by_product_in_the_gas_eV": 2.65}, "notes_on_the_results": {"doubts": ["Its saddle wasn't followed down to the reactants and the products.", "In the learned potential its products didn't keep the equation's bonds while they lay together on the surface, so only their energy apart is given.", "Other bonds changed too, or an inhibitor was pushed up, and the energies include that."]}}]}}, "comparison": {"about": "These are calculated steps on ideal slabs, and no forecast of whether or where a film grows, even where the methods agree. A rule that we built on such steps called 22 of 50 published cases of selective deposition rightly (44%), where always saying “no selectivity” gets 25. What follows comes from the same states as the rates above. The precursor's uptake is how often an empty site gains it for at least a second. Where the bound molecule stays that long, every collision is assumed to count, less any that a calculated saddle before that state turns back. Otherwise it's the collisions times the chance of its likeliest reaction that leaves its central atom there. It has a range where a product can fall back or carry that atom off, or where the whole molecule, if it ignored its neighbours, would fill most sites but leaves within a second, as the further step that uses that state up takes a second or no time. Where r²SCAN+rVV10 has a by-product leave within that second, its calculated exit is the further step, and gives no range. By our own criterion the inhibitor stays where a lone molecule takes the layer's form within 100 s at 100 Pa, and then can't return to the gas within a second. A form that loses an H to a metal, or an acidic one to a bare metallic nitride's N or a metal's adsorbed O (whose hop to the metal is assumed), stays instead unless it's over 0.2 eV uphill in free energy, with that H adsorbed or gone as H₂ at 0.1 Pa, and always where we lack the H's energy. The layer is then taken to be complete, unless heat removes one of its molecules, or takes one over the top of a scission on a metal (other than a β hydrogen's), within a second, which may only thin it, and the precursor then has no rate. Nor has it where a form that wouldn't last crosses such a top, or loses one of two fragments other than H, sooner than it returns to the gas. Otherwise, where no form stays the surface is taken to be clean, though a few molecules may still break there, and where only another form does, whose layer wasn't calculated, the precursor has no rate. A layer is full by our own cut-off on what a further molecule gains, and a missing molecule's site is as it was before the inhibitor came. Further bonds, cross-links and reactions of a molecule's leftover ligands are left out, and only a few sorts of loss were searched. A form that has given off a by-product is assumed not to return, though on a hydroxylated oxide it might, by taking a neighbouring OH's proton.", "the_inhibitor's_fate": {"Cu(111)": {"r²SCAN+rVV10": ["stays", "stays", "may decompose"], "rev-vdW-DF2": ["stays", "stays", "may decompose"], "optB88-vdW": ["stays", "stays", "thins or decomposes"]}, "SiOCH": {"r²SCAN+rVV10": ["reacts too slowly to stay", "reacts too slowly to stay", "reacts too slowly to stay"], "rev-vdW-DF2": ["reacts too slowly to stay", "reacts too slowly to stay", "reacts too slowly to stay"], "optB88-vdW": ["reacts too slowly to stay", "reacts too slowly to stay", "reacts too slowly to stay"], "HSE06-D3(BJ)": ["reacts too slowly to stay", "reacts too slowly to stay", "reacts too slowly to stay"], "ωB97M-V": ["reacts too slowly to stay", "reacts too slowly to stay", "reacts too slowly to stay"]}}, "log10_of_the_precursor's_uptake_on_Cu(111)_over_that_on_SiOCH": {"without the inhibitor": {"r²SCAN+rVV10": ["16.4 to 22.8", 15.8, 12.6], "rev-vdW-DF2": ["12.1 to 15.0", 11.2, 8.9], "optB88-vdW": ["9.4 to 18.1", 9.8, 7.6], "spread": [7.8, 6.0, 5.0]}}, "at_250_C": {"the inhibitor": "By r²SCAN+rVV10, on Cu(111) the inhibitor stays, and on SiOCH it reacts too slowly to stay. On Cu(111) heat breaks up a better-held molecule of the layer in very roughly 10^2 s (C₄H₉S* → C₄H₉* + S*, +1.4 eV), though its fragments lie so high, where its path ended, that they would nearly always rejoin. What that leaves can differ from the calculated gap.", "without the inhibitor": "By r²SCAN+rVV10, on Cu(111) the precursor is taken up by reacting (Ru(EtCp)₂ → C₁₄H₁₇Ru* + H*, by C–H scission), at about 10^1 s⁻¹. On Cu(111) that holds only if the H that it loses doesn't return. On SiOCH the precursor is taken up by reacting (O–H* + Ru(EtCp)₂ → O–Ru(EtCp)* + EtCpH), at under 10^-10 s⁻¹. On SiOCH part of that reaction's way has no calculated top, so the rate may be too high. Its calculated uptake is at least tenfold faster on Cu(111) by all 3 methods."}}, "run_times": {"about": "Measured hours of all the calculations that this pair draws on, most of which other records share. A card is a GPU.", "programs": ["dft", "dft", "PET-MAD-S 1.6.0", "dft-python", "simple-dftd3 1.7"], "r²SCAN+rVV10": {"core_hours": 1733.05, "card_hours": 0.04}, "rev-vdW-DF2": {"core_hours": 202.54}, "optB88-vdW": {"core_hours": 199.73}, "HSE06-D3(BJ)": {"core_hours": 0.17, "card_hours": 0.06}, "ωB97M-V": {"core_hours": 0.43, "card_hours": 0.14}, "searches, and other runs": {"core_hours": 747.41, "card_hours": 0.22}}}